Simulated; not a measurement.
{"property": "adsorption energy", "adsorbate": "TaBr5", "adsorbate_name": "tantalum pentabromide", "adsorbate_formula": "Br5Ta", "surface": "α-cristobalite SiO₂(101) with 4.9 single silanols per nm²", "series": ["Adsorption of compounds of Ta on α-cristobalite SiO₂(101) with 4.9 single silanols per nm², changing the ligands", "Adsorption of TaBr5 on the metals, nitrides and oxides that meet in selective deposition, changing the surface"], "definition": "The energy of the slab with one adsorbate, less those of the relaxed clean slab and the free adsorbate, so that a negative one means binding. It has no zero-point, thermal or spin–orbit term.", "method": "Plane-wave PAW DFT, with a dipole correction and Gaussian smearing of 0.01 eV, extrapolated to none. r²SCAN+rVV10 relaxed the slabs at a cutoff of 570 eV with the Γ point. rev-vdW-DF2, RPBE-D3, HSE06-D3 and ωB97M-V are self-consistent single points on those structures, at 510 eV (570 for ωB97M-V). D3 is the dftd3 library's, with zero damping for RPBE and Becke–Johnson damping for HSE06. The free adsorbate is in a box, at Γ. The DFT code's cutoffs are the middle of a smooth edge, and its single points have its search for lower electronic states. The slab's runs have no spin, and that with the adsorbate was tested for a magnetic state.", "slab": "The slab was cut from the bulk crystal, with two sheets of tetrahedra. Its lowest layers are held at the bulk's places, and their cut bonds are capped with H. Its top was annealed with the learned potential PET-MAD-S 1.6, and r²SCAN+rVV10 then chose among several forms. Its cell has 64 O, 32 Si and 16 H, and one adsorbate on one side, which is 0.61 per nm².", "search": "The learned potential PET-MAD with D3 and another learned potential proposed poses from 208 starts and 48 further moves. DFT took a few steps in 10 trials, and went on to relax 5. The search was for the whole molecule, and didn't look for its reactions, whose products may lie much lower. Starts were put in contact, so a barrier may lie between the gas and a structure here.", "known_errors": "Against 14 measured energies of small molecules on hydroxylated silica, r²SCAN+rVV10 failed our check. It missed them by 0.51 eV on average (95% of their mean), mostly binding too strongly, and changes between like cases by 0.30 eV (326%). The other methods' errors in the energies were 83% in rev-vdW-DF2, 78% in RPBE-D3, 101% in HSE06-D3 and 93% in ωB97M-V. All but one of those cases set a powder against the best site of a small patch of glass, which has deep hollows and strained Si. They leave out additions across a Si–O bond, by a rule made after the first results. On quartz, the one crystal, r²SCAN+rVV10's error was 5%. None of those adsorbates had Br or Ta. In 76 adsorptions of molecules on silicon and, less often, its oxide and nitride, mostly weak ones, the mean differences from our values corrected to CCSD(T) were 8% (0.05 eV) for r²SCAN+rVV10, 10% for rev-vdW-DF2, 12% for ωB97M-V, 15% for RPBE-D3 and 17% for HSE06-D3. In 70 random cases, two searches that were at least as thorough as this one differed by over 0.05 eV in five (by up to 1.2 eV, or about 50%), and in a sixth only one of them found a minimum with the molecule whole. So a lower structure is missed in a few per cent or more. In 25 cases, 1.3 to 2 times the area moved the energy by 0.02 eV on average (1%), and 0.19 at most. In 27 cases on nine crystalline faces, a slab half as thick again moved it by 0.01 eV on average (1%) and 0.08 at most, but on rutile TiO₂(110) the thickness moved it by up to 0.3 eV (12%).", "notes": ["Relaxed again without the adsorbate, the slab ended 0.04 eV below its first form in r²SCAN+rVV10, and the energies count from that lower one."], "adsorption_energy_eV": {"r²SCAN+rVV10": -1.11, "rev-vdW-DF2": -0.88, "RPBE-D3": -0.88, "HSE06-D3": -1.25, "ωB97M-V": -1.19}, "agreement": "The 5 functionals agree on the sign. They span 0.37 eV, or 33% of r²SCAN+rVV10's value.", "log10_of_the_desorption_rate_per_s": {"about": "Only an estimate, which takes the binding energy for the barrier. Its prefactor of 1e16 per second is assumed, and could be off by two or three powers of ten. Each 0.1 eV of error in the energy is about another, and r²SCAN+rVV10 mostly binds too strongly, so the true rate is probably higher, and may lie outside the range. A reaction may come first.", "150 °C": {"r²SCAN+rVV10": 3, "range_over_the_functionals": [1, 6]}, "300 °C": {"r²SCAN+rVV10": 6, "range_over_the_functionals": [5, 8]}}, "in_r²SCAN+rVV10": {"geometry": {"about": "A bond here is a distance within 0.4 Å of the sum of two covalent radii, or 0.3 Å with H.", "binding": "Its Ta is bonded to 1 O of the surface. It accepts 1 hydrogen bond.", "bonds_to_the_surface": {"adsorbate Ta (which had bonds to 5 Br) to surface O (which had bonds to 1 H and 1 Si)": {"ang": [2.33], "bond_index_ICOBI": [0.27]}}, "hydrogen_bonds_ang": [{"surface O–H···Br": 2.48}], "height_of_its_lowest_Br_over_the_outermost_O_ang": 1.02, "its_most_changed_bonds_free_and_adsorbed_ang": {"Br–Ta": [[2.476, 2.402], [2.42, 2.484], [2.421, 2.48], [2.42, 2.472]]}, "largest_move_in_the_slab_but_for_H_ang": {"O": 1.39}, "shortest_distance_to_its_periodic_images_ang": 9.36}, "parts_of_the_energy_eV": {"straining_the_slab": 0.18, "straining_the_adsorbate": 0.37, "joining_the_two_in_those_shapes": -1.66}, "rVV10's_term_within_the_whole_eV": -0.5, "bader_charges_e": {"net_on_the_adsorbate's_atoms": 0.01, "at_its_closest_bonds_before_and_after": {"adsorbate Ta (which had bonds to 5 Br)": [2.28, 2.39], "surface O (which had bonds to 1 H and 1 Si)": [-1.46, -1.47]}}, "dipole_of_the_free_adsorbate_debye": 0.01, "shift_of_the_vacuum_level_on_adsorption_eV": 0.22, "vibrations": {"about": "Harmonic and unscaled. The slab is fixed but for atoms bonded to the adsorbate (unless 6.5 or more times as heavy as their partner), so some modes are partly the slab's. The zero-point change is with all of it fixed. The adsorbed list has only modes with over 12% of their kinetic energy on the adsorbate, so it may lack the Ta–O stretching against the surface, in which mostly the slab's lighter atom moves. Modes against the surface are rough, and those under 100 cm⁻¹ aren't listed.", "free_per_cm": [277, 276, 251, 245, 195, 118, 118, 116], "adsorbed_per_cm": [269, 245, 241, 225, 186, 124, 113, 109, 107], "change_of_zero_point_energy_on_adsorption_eV": 0.01}, "other_relaxed_structures": [{"binding": "No atom of it is within bonding distance of the surface. It accepts 1 hydrogen bond.", "energy_from_the_same_zero_eV": -0.58}], "structure": {"about": "In Å, from the slab's nearest atom, with z along the outward normal.", "cell_ang": [[12.857, 0.0, 0.0], [-2.052, 12.692, 0.0], [0.0, 0.0, 29.0]], "adsorbate": ["Ta -0.65 -0.39 2.20", "Br -2.54 1.16 1.76", "Br 0.84 1.62 2.54", "Br 1.36 -1.84 2.15", "Br -2.02 -2.22 1.26", "Br -1.14 -0.76 4.53"], "nearest_atoms_of_the_slab": ["O 0.00 0.00 0.00", "H -0.03 3.21 0.84", "H -2.88 3.37 0.17", "H 0.97 0.13 0.03", "H 3.55 -0.37 0.47", "O -3.78 3.60 -0.09", "O -2.13 0.42 -1.51", "O -0.58 -4.23 -1.10", "O -0.61 3.75 0.29", "O 3.72 -2.96 -0.09", "O 3.12 0.45 0.19", "O -0.76 -1.72 -1.96", "O -4.34 -0.99 -1.07", "O -3.19 -4.29 -1.52", "Si -0.65 -0.18 -1.53", "H -5.46 -3.48 0.52", "O 1.57 -2.72 -1.52", "Si -1.88 -5.20 -1.17", "O -2.24 -5.95 0.21"]}}, "orbital_levels_from_the_vacuum_eV": {"about": "A thin slab's edges differ from a thick crystal's, and may be those of either face. An empty level within 1.2 eV of the vacuum is left out.", "r²SCAN+rVV10": {"free_adsorbate": {"highest_filled": -7.33, "lowest_empty": -4.36}, "clean_slab_on_the_mesh": {"highest_filled": -8.39, "lowest_empty": -1.67}, "with_the_adsorbate_on_the_mesh": {"highest_filled": -7.1, "lowest_empty": -4.38, "shares_of_those_on_the_adsorbate": [0.96, 0.96]}}, "HSE06": {"free_adsorbate": {"highest_filled": -7.85, "lowest_empty": -4.12}, "clean_slab_on_the_mesh": {"highest_filled": -9.26, "lowest_empty": -1.47}, "with_the_adsorbate_on_the_mesh": {"highest_filled": -7.59, "lowest_empty": -4.12, "shares_of_those_on_the_adsorbate": [0.96, 0.96]}}}, "runs_below": "They are those on the slab with its adsorbate, and any that ran out of memory. The references' had like inputs, and are left out with their warnings. The first steps were stopped after six on purpose, which the DFT code can call a failure.", "run_times": ["relaxations with a learned potential, and not DFT (118 atoms): 27 s on one shared H100.", "search for poses with the learned potential PET-MAD-S 1.6.0 and D3 (118 atoms): 827 s on 16 vCPUs (Intel Xeon).", "r²SCAN+rVV10 first steps from several poses in the DFT code, 3 runs (118 atoms): 221 to 306 s each on 8 vCPUs (AMD EPYC).", "r²SCAN+rVV10 relaxation, 5 runs (118 atoms): 36 to 152 s each on 8 vCPUs (AMD EPYC).", "r²SCAN+rVV10 forces at displaced structures, for vibrations, in the DFT code (118 atoms): 2,080 s on 8 vCPUs (AMD EPYC).", "r²SCAN+rVV10 single point, 3 runs (118 atoms): 173 to 313 s each on 8 vCPUs (AMD EPYC).", "rev-vdW-DF2 and RPBE single points (118 atoms): 51 s on 8 vCPUs (AMD EPYC).", "HSE06 single point (118 atoms): 12 s on one H200.", "ωB97M-V single point (118 atoms): 19 s on one H200."]}